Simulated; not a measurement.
{"formula": "CaPt3Ge2", "space_group": "P6/mmm", "property": "relaxed structure and formation energy", "method": {"name": "r²SCAN", "program": "our DFT code", "known_error": "On alloys and other crystals with few anions or none in our tests, it missed measured formation enthalpies by 0.05 eV per atom and volumes by 1.5% on average. Its competing phases and elements may have used any of our builds. Put on one zero, their energies agreed within 0.13 meV per atom in nine of ten, but about one magnetic run in fifty ended in another state."}, "notes": ["A learned potential took the relaxation's first steps, and DFT finished it. No distortion of lower symmetry was looked for, except any that an order of spins or orbitals brings, so the crystal may be unstable against one.", "The values with spin–orbit coupling rest on a further run, with no atom moved. All the others leave it out. In our tests on six compounds, our DFT code and VASP differed by 0.01 eV per atom on average in the coupling's effect on the formation energy.", "The hull is built from a list of measured and predicted phases of these elements, in the same method. Most of those were relaxed by a learned potential and then loosely by DFT, which in a few left the potential's cell as it was.", "In our tests the cohesive energies of 22 transition metals missed by 0.4 eV per atom on average, and a compound carries its elements' errors in proportion.", "The states at the Fermi level are averaged over about 0.1 eV.", "The formation energy is relative to fcc Ca, fcc Pt and diamond Ge."], "structure": {"cell": {"a": 5.658, "c": 3.909}, "sites": [["Ca", "1a", 0, 0, 0], ["Pt", "3g", 0.5, 0, 0.5], ["Ge", "2c", "1/3", "2/3", 0]], "relaxed_in": "r²SCAN", "before_relaxation": {"source": "a calculated one from the Alexandria database", "space_group": "P6/mmm", "cell": {"a": 5.69, "c": 3.973}, "sites": [["Ca", "1a", 0, 0, 0], ["Pt", "3g", 0.5, 0, 0.5], ["Ge", "2c", "1/3", "2/3", 0]]}}, "values": {"formation_energy_eV_per_atom": -0.695, "energy_above_hull_meV_per_atom": 105, "cohesive_energy_eV_per_atom": 5.18, "band_gap_eV": 0.0, "states_at_fermi_level_per_eV_per_atom": 0.61, "unenhanced_sommerfeld_coefficient_mJ_per_K2_per_mol_of_atoms": 1.45, "density_g_per_cm3": 11.81, "volume_Å3_per_atom": 18.06, "magnetic_order": "none", "formation_energy_with_spin_orbit_eV_per_atom": -0.669, "band_gap_with_spin_orbit_eV": 0.0, "states_at_fermi_level_with_spin_orbit_per_eV_per_atom": 0.6, "dimensions_of_bonding": 3, "is_polar": false, "nearest_neighbours_Å": {"Pt–Ge": 2.55, "Ca–Ge": 3.27}, "neighbours": {"Ca": "6 Ge at 3.27 Å, 12 Pt at 3.44 Å and 2 Ca at 3.91 Å", "Pt": "4 Ge at 2.55 Å, 4 Pt at 2.83 Å and 4 Ca at 3.44 Å", "Ge": "6 Pt at 2.55 Å, 3 Ca at 3.27 Å and 3 Ge at 3.27 Å"}, "lowest_mixture_of_other_formulas": [{"formula": "CaPt2Ge2", "space_group": "P2_1/c", "share_of_atoms": 0.417, "formation_energy_eV_per_atom": -0.848, "structure_is_from": "OQMD"}, {"formula": "CaPt5Ge3", "space_group": "Pnma", "share_of_atoms": 0.375, "formation_energy_eV_per_atom": -0.685, "structure_is_by_analogy": true}, {"formula": "CaPt3Ge", "space_group": "P4mm", "share_of_atoms": 0.208, "formation_energy_eV_per_atom": -0.838, "structure_is_from": "our own calculations"}], "energy_above_that_mixture_meV_per_atom": 89}, "notes_on_the_results": {"notes": ["The crystal lies 105 meV per atom above another structure of this formula, one from Alexandria in space group C2/m. That structure has a formation energy of −0.800 eV per atom and 17.8 Å³ per atom, and is listed with 18 atoms in its primitive cell. On its own mesh of k-points, that structure's gap is zero in r²SCAN.", "No lower state came from starting with parallel or opposed spins."]}, "run_times": {"relaxation_and_ground_state": ["The learned potential PET-MAD, first guess at the structure, which DFT may not use (6 atoms): 9 s on 4 vCPUs (AMD EPYC).", "Our DFT code, r²SCAN single point, 12 runs: from 4 s (6 atoms, 96 k-points, spin-polarised) to 32 s (12 atoms, 180 k-points, spin-polarised, light settings) on 4 vCPUs, summing to 2.3 min.", "Our DFT code, r²SCAN relaxation (6 atoms, 490 k-points, 5 steps): 7 s on 4 vCPUs (AMD EPYC).", "Our DFT code, r²SCAN relaxation (6 atoms, 1,053 k-points, 4 steps): 13 s on 16 vCPUs (Intel Xeon).", "Our DFT code, r²SCAN single point with band energies (6 atoms, 490 k-points, bands at 185 k-points): 8 s on 4 vCPUs (AMD EPYC).", "Our DFT code, r²SCAN single point with density of states (6 atoms, 200 k-points, 1,600-point k-mesh for the density of states): 7 s on 4 vCPUs (AMD EPYC).", "Our DFT code, r²SCAN+SOC single point with density of states (6 atoms, 200 k-points, 1,600-point k-mesh for the density of states): 8 s on 16 vCPUs (AMD EPYC).", "Together these used 17 vCPU-minutes."]}}